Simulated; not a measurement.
{"formula": "HgO", "space_group": "P3_221", "property": "infrared spectrum", "method": {"name": "r²SCAN+rVV10, from the harmonic vibrations at Γ and the Born charges, with the response to a field in r²SCAN", "program": "dft", "known_error": "In our tests of r²SCAN on 200 measured infrared and Raman lines of 41 crystals, half of the frequencies were within 1.6% and nine in ten within 7%, soft ones worst, but no intensity was compared with a measurement."}, "notes": ["By symmetry, the optical modes are 2A1, seen in Raman spectra alone; 3A2, seen in infrared spectra alone; and 5E, seen in both Raman and infrared spectra.", "The lines are at their harmonic, transverse frequencies. Stability away from Γ wasn't calculated. Intensities are areas, averaged over directions and for a mole of the formula as it's written. A relative one has the largest as 100, and is null where symmetry forbids the line. Brackets give the direction of the field that is absorbed. Only the main shares of the kinetic energy are given. A line with no motion named may still stretch bonds.", "The values leave out spin–orbit coupling.", "The remaining notes are on the crystal's structure and ground state.", "The gap in r²SCAN+rVV10 is typically 20 to 30% too narrow, by our tests."], "values": {"infrared_active_lines": 8, "strongest_line_cm-1": 565, "its_intensity_km_per_mol": 374, "total_intensity_km_per_mol": 824, "highest_polar_longitudinal_frequency_cm-1": 641, "lines": [{"frequency_cm-1": 41, "symmetry": "A2 (∥ c)", "relative_intensity": 0, "raman_active": false, "kinetic_energy": "Hg 90%"}, {"frequency_cm-1": 54, "symmetry": "E (⊥ c)", "relative_intensity": 0, "raman_active": true, "kinetic_energy": "Hg 96%"}, {"frequency_cm-1": 63, "symmetry": "A1", "relative_intensity": null, "raman_active": true, "kinetic_energy": "Hg 99%"}, {"frequency_cm-1": 110, "symmetry": "E (⊥ c)", "relative_intensity": 0, "raman_active": true, "kinetic_energy": "Hg 79%, O 21%"}, {"frequency_cm-1": 146, "symmetry": "A2 (∥ c)", "relative_intensity": 13, "raman_active": false, "kinetic_energy": "O 93%"}, {"frequency_cm-1": 170, "symmetry": "E (⊥ c)", "relative_intensity": 39, "raman_active": true, "kinetic_energy": "O 82%, Hg 18%"}, {"frequency_cm-1": 385, "symmetry": "A1", "relative_intensity": null, "raman_active": true, "kinetic_energy": "O 99%", "motion": "stretches Hg–O"}, {"frequency_cm-1": 444, "symmetry": "E (⊥ c)", "relative_intensity": 45, "raman_active": true, "kinetic_energy": "O 91%", "motion": "stretches Hg–O"}, {"frequency_cm-1": 565, "symmetry": "A2 (∥ c)", "relative_intensity": 100, "raman_active": false, "kinetic_energy": "O 89%", "motion": "stretches Hg–O"}, {"frequency_cm-1": 586, "symmetry": "E (⊥ c)", "relative_intensity": 23, "raman_active": true, "kinetic_energy": "O 94%", "motion": "stretches Hg–O"}]}, "structure": {"cell": {"a": 3.567, "c": 8.732}, "sites": [["Hg", "3a", 0.2426, 0, "2/3"], ["O", "3b", 0.537, 0, "1/6"]], "relaxed_in": "r²SCAN+rVV10", "starting_structure": "a calculated one from the Materials Project"}, "ground_state": {"method": "r²SCAN+rVV10", "program": "dft", "energy_above_hull_meV_per_atom": 0, "magnetic_order": "none"}, "notes_on_the_results": {"notes": ["The Born charges, as means over directions and each element's atoms, are 1.99 for Hg and −1.99 for O."]}, "run_times": {"this_property": ["r²SCAN+rVV10 finite-difference Γ-point phonons with their ground state (6 atoms, 144 k-points): 1.8 min on 16 vCPUs (Intel Xeon).", "r²SCAN DFPT permittivity and Born charges with their ground state (6 atoms, 144 k-points, 192-point k-mesh for the field's response in a reduced basis): 71 s on 4 vCPUs (AMD EPYC).", "Together these used 34 vCPU-minutes."]}}